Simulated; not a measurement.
{"molecule": "Si(NMe2)(OH)", "what": "The cross section and rate for the ionisation of (dimethylamido)(hydroxo)silicon by electrons, with its polarisability, in the gas", "formula": "C2H7NOSi", "ligands": {"NMe2": "dimethylamido", "OH": "hydroxo"}, "about": "Each species is calculated as one molecule in vacuum, in its lowest form found. Molecules are chosen to fill series, and some have never been made.", "series": ["The ions of M(NMe2)(OH), in the gas", "The ions of Si(OH)X, in the gas", "The ions of Si(NMe2)X, in the gas", "The ions of Si(NMe2)ₙ(OH), in the gas", "The ions of Si(NMe2)₂₋ₙ(OH)ₙ, in the gas"], "method": {"structure": "The lowest form found of the neutral, a singlet, from starts that the learned potential OrbMol-v2 proposed. It was relaxed in ωB97X-D3(BJ), in PySCF.", "cross_section": "The binary-encounter-Bethe (BEB) model of Kim and Rudd (Phys. Rev. A 50, 3954), a formula with no fitted constant, on the binding and kinetic energies of Hartree–Fock orbitals from PySCF 2.15.1. Those are in def2-TZVP. The level with the largest share (96%) of the orbital that ωB97X-D3(BJ)'s ion lacks is moved to ωB97M-V's vertical ionisation energy, as is any that lies above that, and the others keep Hartree–Fock's energies, which are often too deep. The rates depend strongly on those levels, so they're rougher than the peak. It's the total over all the ions that a collision gives, but leaves out excitation followed by autoionisation. Orbitals of like energies are listed together. Atoms beyond Ne have that basis uncontracted, and SBKJC core potentials, after Huo and Kim (Chem. Phys. Lett. 319, 576). Ionisation from those cores is left out.", "on_G₀W₀'s_levels": "The same sum, on ωB97X-D3(BJ)'s orbitals in that basis, with their binding energies from PySCF's G₀W₀ (density-fitted, by analytic continuation), and with no level moved. Each estimates a band of the photoelectron spectrum, without spin–orbit coupling, though beyond about 20 eV a real band often breaks up into satellites. Levels that DFT puts deeper than 40 eV only keep DFT's energies, and are marked so. A level's make-up is Löwdin's, in the free atoms' orbitals.", "dipole_and_polarisability": "ωB97M-V without its VV10 term, in PySCF, with all electrons in x2c-TZVPPall and diffuse functions. The polarisability is the electronic part alone, from the dipole in small static fields."}, "checks_against_measurements": ["On 13 measured peak cross sections of main-group molecules (etchants, CO2 and halides of Si, Ga, Ge and Sn), BEB on Hartree–Fock's levels is off by a mean of 1.54 Å² (20.6%), and it misses the limits that were set beforehand (20% in values, 50% in their differences, and 85% of those with the right sign). Its mean signed error is -9.8%, and its largest is 3.71 Å². Its differences between related molecules are 38% off, and 10 of the 11 that are clearly not zero have the right sign. On those 13, BEB on G₀W₀'s levels is off by 22.7%, and misses the limits too. On 7 more (alcohols, oxides of nitrogen and C2H2), which are too few to judge, the two are off by 12.5% and 20.6%, or 16.1% and 19.5% with a rough value for SiMe4.", "The rates, and the cross sections away from the peak, aren't checked.", "On 240 measured photoelectron bands up to 20 eV, of 50 small closed-shell molecules with no metal (matched in order), G₀W₀ is off by a mean of 0.24 eV (1.6%) and at most 1.0 eV, which passes the limit of 3% that was set beforehand. On 58 measured first bands of closed shells, many with heavy atoms, G₀W₀ is off by a mean of 0.15 eV (1.3%) and at most 0.5 eV, which passes the limit of 3% that was set beforehand. Radicals' aren't checked.", "On 16 measured polarisabilities (of hydrides, halides, three metallocenes and OsO4), ωB97M-V is off by a mean of 0.31 Å³ (3.6%), which passes the limit of 6% that was set beforehand, as do its trends. It had no case like this one, so this counts as unchecked."], "vertical_ionisation_energy_eV": {"ωB97M-V": 8.8, "PBE0-D3(BJ)": 8.59, "r²SCAN-D4": 8.44, "B2GP-PLYP-D3(BJ)": 8.64, "CCSD(T)": 8.77}, "Hartree–Fock_orbitals_[binding_eV,kinetic_eV,electrons]": [[9.0, 21.0, 2, "moved to the ionisation energy"], [10.0, 39.5, 2], [13.8, 38.3, 2], [14.1, 33.8, 2], [14.2, 54.0, 2], [14.8, 27.9, 2], [15.8, 49.5, 2], [16.5, 36.9, 2], [17.0, 26.4, 2], [17.6, 36.1, 2], [19.7, 41.5, 2], [23.4, 37.0, 2], [26.0, 37.1, 2], [32.7, 47.2, 2], [36.3, 70.5, 2], [306.1, 435.9, 4], [423.1, 601.8, 2], [559.3, 794.4, 2]], "BEB_cross_section_Å²": {"10 eV": 0.279, "12 eV": 0.972, "15 eV": 2.03, "20 eV": 4.55, "30 eV": 8.45, "50 eV": 11.7, "70 eV": 12.4, "100 eV": 12.1, "200 eV": 9.66, "500 eV": 5.69, "1000 eV": 3.45}, "its_peak": {"eV": 75, "Å²": 12.4}, "BEB_rate_coefficient_for_Maxwellian_electrons_m³_per_s": {"kT = 2 eV": {"value": 4.6e-16, "with_the_methods'_highest_and_lowest_ionisation_energies": [4.6e-16, 5.5e-16]}, "kT = 3 eV": {"value": 3.1e-15, "with_the_methods'_highest_and_lowest_ionisation_energies": [3.1e-15, 3.5e-15]}, "kT = 5 eV": {"value": 1.8e-14, "with_the_methods'_highest_and_lowest_ionisation_energies": [1.8e-14, 1.9e-14]}, "kT = 10 eV": {"value": 8.7e-14, "with_the_methods'_highest_and_lowest_ionisation_energies": [8.7e-14, 9e-14]}}, "on_G₀W₀'s_levels": {"G₀W₀_levels_[binding_eV,kinetic_eV,electrons,make-up]": [[8.9, 24.9, 2, "41% Si 3s, 34% Si 3p"], [9.2, 41.1, 2, "63% N 2p"], [12.6, 53.4, 2, "86% O 2p"], [12.8, 42.5, 2, "31% C 2p, 24% O 2p"], [13.4, 34.2, 2, "49% C 2p, 32% H 1s"], [14.1, 28.3, 2, "59% C 2p, 38% H 1s"], [14.3, 47.5, 2, "52% O 2p"], [15.4, 36.7, 2, "42% C 2p, 22% N 2p"], [15.8, 26.6, 2, "50% C 2p, 24% H 1s"], [16.3, 37.0, 2, "32% C 2p, 22% N 2p"], [18.2, 40.8, 2, "42% O 2p"], [20.9, 37.5, 2, "26% H 1s, 23% C 2s"], [23.1, 38.3, 2, "47% C 2s, 31% H 1s"], [27.9, 48.0, 2, "45% N 2s, 23% C 2s"], [31.1, 70.6, 2, "71% O 2s"], [280.1, 435.5, 4, "99% C 1s", "DFT's"], [392.0, 601.4, 2, "100% N 1s", "DFT's"], [522.8, 793.8, 2, "100% O 1s", "DFT's"]], "BEB_cross_section_Å²": {"10 eV": 0.327, "12 eV": 1.02, "15 eV": 2.35, "20 eV": 5.33, "30 eV": 9.63, "50 eV": 13.1, "70 eV": 13.8, "100 eV": 13.4, "200 eV": 10.6, "500 eV": 6.23, "1000 eV": 3.77}, "its_peak": {"eV": 73, "Å²": 13.8}, "BEB_rate_coefficient_for_Maxwellian_electrons_m³_per_s": {"kT = 2 eV": 5.1e-16, "kT = 3 eV": 3.5e-15, "kT = 5 eV": 2e-14, "kT = 10 eV": 9.9e-14}, "agreement": "Its first level, at 8.90 eV, is 1% above ωB97M-V's vertical ionisation energy. Its peak is 11% above that on Hartree–Fock's levels, and its rate at kT = 3 eV is 13% above theirs."}, "in_ωB97M-V": {"dipole_moment_D": 0.54, "mean_polarisability_Å³": 10.5}, "atoms_in_ωB97X-D3(BJ)_Å": "Si 0.000 0.000 0.000; C -1.344 -1.678 1.853; N -1.003 -0.366 1.331; C -1.618 0.725 2.067; H -2.429 -1.837 1.819; H -1.023 -1.774 2.897; H -0.858 -2.452 1.262; H -1.330 1.684 1.627; H -1.301 0.721 3.117; H -2.712 0.651 2.043; O 0.425 -1.550 -0.463; H 1.011 -1.579 -1.222", "run_times": ["ωB97X-D3(BJ) relaxations of a neutral species, with its vibrations, and its single points in four functionals and with spin–orbit coupling, and its ions at that structure, its Hartree–Fock orbitals and its dipole in small fields, in PySCF (12 atoms): 767 s on 4 vCPUs (AMD EPYC).", "ωB97X-D3(BJ) single points of a neutral and its cation, with the neutral's Hartree–Fock orbitals and G0W0 levels, in PySCF (12 atoms): 38 s on 4 vCPUs (AMD EPYC)."]}